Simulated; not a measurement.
{"formula": "C12H7N2O7Pr", "space_group": "Cc", "property": "effective masses", "method": {"name": "r²SCAN+rVV10 without spin–orbit coupling or phonons, as the bare bands' conductivity masses, averaged over each edge's carriers at 300 K", "program": "Our DFT code and BoltzTraP2 26.3.1"}, "notes": ["A carrier's mass is the harmonic mean over directions.", "The distance to the next band is the least at one k-point, among the states within 0.1 eV of the edge.", "Real 4f levels, which are left out, can lie within the gap, and then take the place of a band edge.", "Values are capped at 50 mₑ. A heavier mass is only rough, and the interpolation's noise can make it far too light.", "Coordinates of k are in the reciprocal axes of the conventional cell.", "The remaining notes are on the crystal's structure and ground state.", "Pr is calculated as trivalent, with its 4f electrons held in the core, so their moment and levels are left out. Its PAW file is pslibrary's, regenerated with an added f projector that was set by agreement with VASP.", "Pr's filled 4f level can really lie above the anions' bands, and narrow the gap greatly.", "The gap in r²SCAN+rVV10 is usually too narrow, unless a real 4f level lies inside it."], "caution": "Some of these results are doubtful; see the notes after them.", "structure": {"cell": {"a": 17.357, "b": 10.608, "c": 6.765, "beta": 111.05}, "sites": [["Pr", "4a", 0.0013, 0.2486, -0.0076], ["C", "4a", 0.006, 0.4438, 0.4026], ["C", "4a", 0.0743, -0.0013, 0.7901], ["C", "4a", 0.0882, 0.4561, 0.5761], ["C", "4a", 0.1348, 0.3504, 0.6671], ["C", "4a", 0.1525, 0.0752, 0.3409], ["C", "4a", 0.1918, 0.4055, 0.2732], ["C", "4a", 0.2113, 0.2711, 0.3284], ["C", "4a", 0.2128, 0.3682, 0.8141], ["C", "4a", 0.2295, 0.0207, 0.4461], ["C", "4a", 0.2437, 0.4901, 0.8682], ["C", "4a", 0.2926, 0.2202, 0.4235], ["C", "4a", 0.2992, 0.0926, 0.4846], ["O", "4a", 0.0064, 0.0549, 0.1912], ["O", "4a", 0.0813, 0.1116, 0.8526], ["O", "4a", 0.3188, 0.4997, 0.5139], ["O", "4a", 0.3586, 0.2881, 0.451], ["O", "4a", 0.4164, 0.2791, 0.0958], ["O", "4a", 0.4627, 0.0415, 0.3437], ["O", "4a", 0.4856, 0.1637, 0.8197], ["N", "4a", 0.1154, 0.4266, 0.1316], ["N", "4a", 0.1449, 0.1962, 0.284], ["H", "4a", 0.1097, 0.2572, 0.6202], ["H", "4a", 0.2332, 0.0771, 0.9944], ["H", "4a", 0.2522, 0.2897, 0.891], ["H", "4a", 0.3425, 0.4114, 0.5005], ["H", "4a", 0.36, 0.0527, 0.5636], ["H", "4a", 0.3927, 0.3634, 0.0621], ["H", "4a", 0.4389, 0.2572, -0.0125]], "relaxed_in": "r²SCAN+rVV10", "starting_structure": "a measured one from the Crystallography Open Database"}, "values": {"electron_mass_mₑ": 2.9, "electron_masses_by_direction_mₑ": {"along b": 1.7, "along c": 2.2, "normal to the bc plane": "over 50"}, "electron_density_of_states_mass_mₑ": 4.4, "effective_density_of_conduction_states_at_300_K_per_cm3": 2.3e+20, "conduction_bottom_at": "zone-boundary point k = (0.5, 0.5, 0)", "distance_to_the_next_conduction_band_eV": 0.35, "hole_mass_mₑ": 11, "hole_masses_by_direction_mₑ": {"along b": 5.4, "at 4° from c": 13, "at 4° from the normal to the bc plane": 46}, "hole_density_of_states_mass_mₑ": 11, "effective_density_of_valence_states_at_300_K_per_cm3": 8.8e+20, "valence_top_at": "near k = (0, 0.4, 0)", "distance_to_the_next_valence_band_eV": 0.0}, "ground_state": {"method": "r²SCAN+rVV10", "program": "our DFT code", "energy_above_hull_meV_per_atom": 186, "magnetic_order_without_4f_moments": "none"}, "notes_on_the_results": {"notes": ["Electrons, whose edge lies at the zone-boundary point k = (0.5, 0.5, 0): 1.68 mₑ along b, 2.21 along c and 690 normal to the bc plane, with a harmonic mean of 2.86. Their density-of-states mass, with all bands and valleys, is 4.44 mₑ. At the edge's own wavevector, the next band lies 0.58 eV higher. Among the states within 0.1 eV of the edge, that vertical distance falls to about 0.35 eV.", "The valence band comes within 0.02 eV of its top at the zone-boundary point k = (0.5, 0.5, 0) too."], "on_the_method": {"known_error": "We have no test on bands as narrow as its holes', whose masses depend strongly on the functional, and whose real carriers often hop as small polarons."}}, "run_times": {"this_property": ["Our DFT code, r²SCAN+rVV10 single point with band energies, 6 runs (58 atoms, 24 k-points): from 19 s (bands at 1 k-point) to 3.2 min (bands at 320 k-points) on 16 vCPUs (AMD EPYC), summing to 11 min.", "BoltzTraP2, band interpolation and Boltzmann transport (58 atoms, 4 bands, 474 irreducible k-points): 3 s on 4 vCPUs (Intel Xeon).", "Together these used 3.0 vCPU-hours."]}}